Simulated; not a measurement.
{"formula": "Mg4Co5Te3O18", "space_group": "C2/c", "property": "Bader charges", "method": {"name": "r²SCAN+U (U = 2.3 eV on Co), with Bader's analysis of the density", "program": "our DFT code", "known_error": "In our tests on over 100 crystals, our DFT code's and VASP's mean charges of an element differed by 0.01 e in the median, and by about 0.3 e at most, in perchlorates, where our DFT code's match a calculation with all the electrons."}, "notes": ["Sites are numbered by element in the order of the structure's list, and are given only where an element's atoms differ by 0.05 e or more.", "A Bader charge is not an oxidation state: in a salt it's usually smaller, and in an alloy it also counts how the atoms share the space.", "Our own script averages the atoms' charges, and gives any maximum of the density on a bond between two like atoms of a non-metal or metalloid to those atoms.", "The values leave out spin–orbit coupling.", "The remaining notes are on the crystal's structure and ground state.", "In our tests on oxides, the gap in r²SCAN with a U missed measured ones by 0.5 eV on average, and was about as often too wide as too narrow.", "r²SCAN+U can choose the wrong magnetic order, or give one to a crystal that really has none."], "caution": "The crystal's structure or ground state is in some doubt; see the notes after the results.", "structure": {"cell": {"a": 14.845, "b": 8.835, "c": 10.37, "beta": 94.3}, "sites": [["Mg", "8f", 0.0242, 0.3456, 0.0419], ["Mg", "8f", 0.2041, 0.137, 0.9268], ["Co", "4e", 0, 0.8122, 0.25], ["Co", "8f", 0.1399, 0.1489, 0.2676], ["Co", "8f", 0.1649, 0.2873, 0.5555], ["Te", "4a", 0, 0, 0], ["Te", "8f", 0.1618, 0.4957, 0.8021], ["O", "8f", 0.0703, 0.0123, 0.6616], ["O", "8f", 0.0735, 0.1623, 0.9388], ["O", "8f", 0.0716, 0.1641, 0.4345], ["O", "8f", 0.0772, 0.492, 0.433], ["O", "8f", 0.0953, 0.342, 0.703], ["O", "8f", 0.1058, 0.3477, 0.1963], ["O", "8f", 0.2258, 0.3406, 0.3919], ["O", "8f", 0.2352, 0.3494, 0.8988], ["O", "8f", 0.2487, 0.0272, 0.327]], "relaxed_in": "r²SCAN+U (U = 2.3 eV on Co)", "starting_structure": "a calculated one from the Materials Project"}, "values": {"mean_charges_e": {"Mg": 1.76, "Co": 1.41, "Te": 3.45, "O": -1.36}, "charges_of_unlike_sites_e": {"Te1": 3.41, "Te2": 3.47, "O1": -1.27, "O2": -1.43, "O3": -1.34, "O4": -1.42, "O5": -1.28, "O6": -1.36, "O7": -1.3, "O8": -1.44, "O9": -1.37}, "mean_basin_volumes_Å3": {"Mg": 5.0, "Co": 9.8, "Te": 8.4, "O": 13.6}}, "ground_state": {"method": "r²SCAN+U", "program": "our DFT code", "energy_above_hull_meV_per_atom": 16, "magnetic_order": "antiferromagnetic", "kind_of_order_is_decided_in_this_method": false}, "notes_on_the_results": {"notes": ["The remaining notes are on the crystal's structure and ground state.", "The magnetic order is undecided, since the lowest states are too close to rank with confidence.", "The gap depends on the order: in r²SCAN+U and on the same k-points, another state, with a net moment of 3.0 μB per formula unit, has a gap that is 0.07 eV narrower."]}, "run_times": {"this_property": ["Our DFT code, r²SCAN+U single point with Bader charges (60 atoms, 72 k-points, spin-polarised): 32 min on 16 vCPUs (Intel Xeon)."]}}